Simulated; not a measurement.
{"formula": "Fr2LiMoF6", "space_group": "Fm-3m", "property": "magnetic ordering temperature, exchange couplings and magnons", "method": {"name": "r²SCAN+U (U = 2.7 eV on Mo) fit to collinear orders' energies, with a classical Monte Carlo", "program": "The DFT code and UppASD 6.0.2", "known_error": "On oxides and fluorides with a U it was mostly too low, and came within a quarter of the measured ordering temperature for 7 of 9 in our first test but only 1 of 11 in a second, where it gave 0.1 to 2 times the measured one, and it was far too high for a ferromagnetic iodide."}, "notes": ["These values belong to the calculated collinear order, which may well not be the real one, and another order would have others.", "The couplings are from the energies of collinear orders, with the relaxed crystal held. 10 runs were made, in cells of up to 40 atoms. The k-meshes have 16 to 36 points.", "The model leaves out anisotropy, which can hold a collinear order against a small gain.", "The Curie–Weiss temperature is much rougher than an ordering temperature, and can have the wrong sign where couplings compete.", "A coupling's neighbours are the number of such pairs that an atom of its first site has, on average.", "With the same couplings, quantum spins S would have mean-field and Curie–Weiss temperatures (S + 1)/S times as large as these classical ones.", "With a U the couplings and magnons may still be too strong. Classical spins order too low, which can hide that in the temperature.", "The values leave out spin–orbit coupling.", "The remaining notes are on the crystal's structure and ground state.", "Nearly all the compounds of Fr from which the hull is built are copies of like elements' compounds, so a missing competing phase is likelier than usual.", "The gap in r²SCAN+U may be too narrow, but a U on Mo or W can also open a gap in a crystal that is really a metal.", "r²SCAN+U can choose the wrong magnetic order, or give one to a crystal that really has none."], "caution": "Some of these results are doubtful; see the notes after them.", "values": {"curie_temperature_K": null, "mean_field_temperature_K": null, "curie_weiss_temperature_K": -1.5, "model_keeps_the_order": false, "magnon_bandwidth_meV": null, "mean_spins_with_what_they_induce_μB": {"Mo": 3.0}, "chief_couplings": [{"pair": "Mo–Mo", "distance_Å": 6.24, "neighbours": 12, "J_meV": -0.03}, {"pair": "Mo–Mo", "distance_Å": 8.82, "neighbours": 6, "J_meV": 0.0}]}, "structure": {"cell": {"a": 8.822}, "sites": [["Fr", "8c", 0.25, 0.25, 0.25], ["Li", "4a", 0, 0, 0], ["Mo", "4b", 0.5, 0.5, 0.5], ["F", "24e", 0.2628, 0, 0]], "relaxed_in": "r²SCAN+U (U = 2.7 eV on Mo)", "starting_structure": "a guess, made by putting other elements into another crystal's structure, with its cell estimated from like compounds, by learned potentials and a fit to DFT's volumes"}, "ground_state": {"method": "r²SCAN+U", "program": "dft", "energy_above_hull_meV_per_atom": 32, "magnetic_order": "ferromagnetic", "kind_of_order_is_decided_in_this_method": false}, "notes_on_the_results": {"notes": ["They are fitted to E = −Σ J e·e over pairs of unit vectors, so a positive J favours parallel spins. There are 2 couplings, out to 8.8 Å, which take in those of longer bonds. The fit misses the energies by 0.00 meV per spin, where those energies span 0.26 meV per spin. One of the orders lies 0.26 meV per spin below the calculated order.", "All of one atom's couplings add up to: Mo −0.39 meV.", "Cooled in UppASD, the model ends in a spiral or canted state, 0.26 meV per spin below this order. In that state the Mo–Mo pairs at 6.24 Å that are parallel in this order have a mean cosine of −0.33, and the Mo–Mo pairs at 8.82 Å that are parallel in this order have a mean cosine of +0.33.", "In a classical Monte Carlo (UppASD) the cooled state orders at 0.16 K, against 0.50 K in mean field. Since that state isn't the collinear order that was calculated, neither of its temperatures is given as a value. In one direction the order has next to no stiffness, so the Monte Carlo's figure depends much on the shape of the sample that was simulated, and isn't given as a value.", "The remaining notes are on the crystal's structure and ground state.", "The magnetic order is undecided, since the lowest states are too close to rank with confidence.", "The gap depends on the order: in r²SCAN+U and on the same k-points, another state, with opposed spins and no net moment, has a gap that is 0.09 eV wider."]}, "run_times": {"this_property": ["r²SCAN+U single point, 6 runs (spin-polarised): from 21 s (20 atoms, 32 k-points) to 85 s (40 atoms, 16 k-points) on 4 vCPUs, summing to 4.2 min.", "r²SCAN+U single point, 4 runs (40 atoms, spin-polarised): from 28 s to 47 s (both of those: 16 k-points) on 16 vCPUs, summing to 2.4 min.", "UppASD, classical Heisenberg Monte Carlo temperature scan with the model's ground state (1 spin and 9 couplings per cell, supercells of some thousands of spins): 29 s on 16 vCPUs (AMD EPYC).", "Together these used 63 vCPU-minutes."]}}